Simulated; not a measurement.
{"formula": "CaZn", "space_group": "Cmcm", "property": "surface energy and work function", "of": {"face": "(1 1 0)", "termination": "Ca, with Zn at 1.16 Å beneath it as cut"}, "method": {"name": "r²SCAN on a slab", "program": "dft", "known_error": "In our r²SCAN tests, work functions were 0.2 eV too low on average and up to 0.7 (37 faces of 16 crystals), and five elements' mean surface energies within 21% of measurement; compounds' are untested."}, "notes": ["The surface stress is rough: in our test on one face of a metal, it went from 0.8 to 1.9 N/m with the mesh and the thickness.", "The cut breaks 22.7 Ca–Zn (3.13 to 3.20 Å) and 7.6 Ca–Ca (3.85 Å) bonds per nm², for the two new faces together.", "The slab is bare and stoichiometric. A learned potential (PET-OMat) chose its cut and starting positions, from which r²SCAN relaxed it. A reconstruction may have been missed, and no other thickness was tried."], "values": {"surface_energy_J_per_m2": 0.76, "work_function_eV": 2.55, "tensile_surface_stress_averaged_over_directions_N_per_m": 0.6, "outer_atoms_move_out_from_slab_middle_A": {"Ca": -0.2}}, "structure": {"cell": {"a": 4.216, "b": 11.246, "c": 4.411}, "sites": [["Ca", "4c", 0, 0.1453, 0.25], ["Zn", "4c", 0, 0.4391, 0.25]], "relaxed_in": "r²SCAN", "starting_structure": "a calculated one from the Materials Project", "slab": {"atoms": 16, "thickness_A": 15.8, "surface_cell": {"a": 4.41, "b": 6.0, "gamma": 90.0}}}, "ground_state": {"method": "r²SCAN", "program": "dft", "energy_above_hull_meV_per_atom": 0, "magnetic_order": "none"}, "run_times": {"this_property": ["The learned potential PET-OMat, first guess at the structure, which DFT may not use (4 atoms): 11 s on 4 vCPUs (AMD EPYC).", "The learned potential PET-OMat, screening and relaxations of candidate slabs, 3 runs (at most 112 atoms): from 22 s (1 face) to 84 s (12 faces) on 16 vCPUs, summing to 2.3 min.", "r²SCAN relaxation in a fixed cell, 3 runs (cell with vacuum, 4 steps): from 11 s (12 atoms, 81 k-points) to 25 s (16 atoms, 54 k-points) on 16 vCPUs, summing to 51 s.", "r²SCAN single point, 3 runs (cell with vacuum): from 9 s (12 atoms, 169 k-points) to 14 s (16 atoms, 117 k-points) on 16 vCPUs (AMD EPYC), summing to 36 s.", "r²SCAN single point, 3 runs (4 atoms): from 30 s (2,535 k-points) to 42 s (1,989 k-points) on 4 vCPUs (Intel Xeon), summing to 1.9 min.", "Together these used 69 vCPU-minutes.", "These runs were for 3 cuts of its faces together."]}}